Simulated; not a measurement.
{"formula": "ZrAu4Ga2", "space_group": "R-3m", "property": "orbital make-up of the electronic states", "method": {"name": "r²SCAN, with Löwdin's projections of the states", "program": "our DFT code", "known_error": "In our tests on 61 crystals, our DFT code and VASP agreed within 0.05 eV on a centre and 1 point on a share nine times in ten, but another choice of orbitals often changes a share by 10 to 60% of itself, and typically moves a centre by 0.1 eV, or by 0.3 for an early metal's d and 0.7 for a metal's p."}, "notes": ["Our DFT code projects the states on free atoms' orbitals, made orthogonal by Löwdin's method, and our own script averages over energy, so counts and shares are approximate.", "A shell's centre is the mean energy of the middle 80% of its filled states, over all its element's atoms, and its marks are the means around their 10% and 90% points. Its count includes its share of the bonds, so a formally empty shell has one too.", "Energies are from the Fermi level, and states are counted down to −12 eV, or −17 for Zr 4d, Ga 4s and Ga 4p. A shell may have gaps between its marks, so its centre is a mean and needn't be a level. Weight in a distant band can pull a mark far out, and the centre too.", "Densities of states are of both spins, and are converged to about 5%, except beside narrow peaks and in dips. Those at the Fermi level are averaged over about 0.1 eV, so beside a steep edge they take in its tail.", "The rest of the states lies in shells that aren't named, such as most elements' outer s, or in no orbital, as between the atoms. Most metals' empty p shells aren't projected on, so their neighbours' counts and shares take in part of that weight.", "These states are calculated without spin–orbit coupling, which would split Au 5d."], "values": {"filled_shells": {"Zr 4d": {"electrons_per_atom": 3.0, "centre_eV": -2.64, "lower_mark_eV": -6.6, "upper_mark_eV": -0.2}, "Au 5d": {"electrons_per_atom": 9.6, "centre_eV": -4.96, "lower_mark_eV": -6.4, "upper_mark_eV": -3.3}, "Ga 4s": {"electrons_per_atom": 1.3, "centre_eV": -7.12, "lower_mark_eV": -9.5, "upper_mark_eV": -1.6}, "Ga 4p": {"electrons_per_atom": 2.6, "centre_eV": -3.74, "lower_mark_eV": -7.0, "upper_mark_eV": -0.5}}, "states_at_the_fermi_level_per_eV_per_atom": 0.49, "mean_states_per_eV_per_atom_in_ranges_from_the_fermi_level": {"−1.5 to 0 eV": 0.43, "−0.3 to 0 eV": 0.49, "0 to 0.3 eV": 0.44, "0 to 1.5 eV": 0.37}, "shares_at_the_fermi_level_percent": {"Zr 4d": 41, "Ga 4p": 28, "Au 5d": 16, "Ga 4s": 3, "the rest": 12}, "states_at_the_fermi_level_per_eV_per_atom_of_its_element": {"Zr 4d": 1.4, "Au 5d": 0.14, "Ga 4s": 0.048, "Ga 4p": 0.49}}, "structure": {"cell": {"a": 4.37, "c": 23.442}, "sites": [["Zr", "3a", 0, 0, 0], ["Au", "6c", 0, 0, 0.1333], ["Au", "6c", 0, 0, 0.3943], ["Ga", "6c", 0, 0, 0.246]], "relaxed_in": "r²SCAN", "starting_structure": "a calculated one from the Alexandria database"}, "ground_state": {"method": "r²SCAN", "program": "our DFT code", "energy_above_hull_meV_per_atom": 81, "magnetic_order": "none"}, "notes_on_the_results": {"notes": ["Within 1.5 eV of the Fermi level the density of states, per eV and atom and averaged over about 0.1 eV, is highest (0.50) at −0.10 eV. Within 1.5 eV of the Fermi level it is lowest (0.21) at +1.30 eV."]}, "run_times": {"this_property": ["Our DFT code, r²SCAN single point with density of states (7 atoms, 10×10×10 k-mesh, 18×18×18 k-mesh for the density of states): 53 s on 16 vCPUs (Intel Xeon)."]}}